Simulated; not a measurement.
{"formula": "Bi2CuAlS5", "space_group": "Cmc2_1", "property": "band gap", "method": {"name": "HSE06, without phonons or spin–orbit coupling, but for the values that name the coupling", "program": "dft", "known_error": "In our tests on 56 compounds of Tl, Pb or Bi, HSE06 without spin–orbit coupling missed the measured gap by 0.5 eV on average, and was usually too wide."}, "notes": ["HSE06's band edges were sought on its k-mesh, at points where the ground state's bands lie at or near their edges, and where its own levels pointed to a narrower gap. So a place that symmetry doesn't fix is usually taken from those bands, and is only rough.", "The change that spin–orbit coupling makes to the gap is from HSE06 made self-consistent with it.", "In our tests on 16 gaps under 4 eV, HSE06 with the coupling was 0.2 eV narrower than measured on average, and it can be 1 eV narrower in an ionic crystal.", "Coordinates of k are in the reciprocal axes of the conventional cell.", "The remaining notes are on the crystal's structure and ground state.", "The ground state's two gaps alone don't show whether spin–orbit coupling has inverted the bands."], "values": {"band_gap_eV": 1.65, "gap_type": "indirect", "valence_top_at": "Γ", "conduction_bottom_at": "near k = (0.38, 1, 0.44)", "least_direct_gap_eV": 1.71, "least_direct_gap_at": "zone-boundary point k = (0, 1, 0)", "band_gap_with_spin_orbit_eV": 1.15, "least_direct_gap_with_spin_orbit_eV": 1.23}, "structure": {"cell": {"a": 3.793, "b": 17.783, "c": 11.771}, "sites": [["Bi", "4a", 0, 0.0989, 0], ["Bi", "4a", 0, 0.1507, 0.4251], ["Cu", "4a", 0, 0.4573, 0.1949], ["Al", "4a", 0, 0.2073, 0.7383], ["S", "4a", 0, 0.0747, 0.7778], ["S", "4a", 0, 0.2906, 0.1085], ["S", "4a", 0, 0.2928, 0.3853], ["S", "4a", 0, 0.344, 0.7633], ["S", "4a", 0, 0.4955, 0.0178]], "relaxed_in": "r²SCAN", "starting_structure": "a calculated one from the Alexandria database"}, "ground_state": {"method": "r²SCAN", "program": "dft", "energy_above_hull_meV_per_atom": 100, "band_gap_eV": 0.94, "band_gap_with_spin_orbit_eV": 0.49, "magnetic_order": "none"}, "run_times": {"this_property": ["HSE06 single point with band energies (18 atoms, 81 k-points, bands at 8 k-points): 39 s on 32 vCPUs (AMD EPYC).", "HSE06 single point with band energies, 2 runs (18 atoms): 30 s (10 k-points, bands at 7 k-points) and 34 s (24 k-points, bands at 6 k-points) on 16 vCPUs (AMD EPYC).", "HSE06+SOC single point with band energies (18 atoms, 24 k-points, bands at 1 k-point): 1.8 min on 32 vCPUs (AMD EPYC).", "Together these used 95 vCPU-minutes."]}}